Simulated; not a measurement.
{"formula": "MgO", "space_group": "Fm-3m", "property": "sound speeds, the Debye temperature, and rough estimates of the thermal conductivity", "method": {"name": "Christoffel's equation for sound, starting from the crystal as relaxed in rVV10", "program": "VASP 6.6.1", "run_in": "rVV10", "by_quantity": ["Debye temperature, longitudinal speed of sound, transverse speed of sound: rVV10, from the elastic constants"], "in_general": "The elastic constants, from strained cells in the ground state's own method, give the speeds and the Debye temperature. Cahill's model gives the conductivity of a glass, and Slack's formula a rough one for the crystal, with no scattering calculated and the anharmonicity guessed from Poisson's ratio. In our test on 51 measured crystals, with r²SCAN's elastic constants, Slack's was typically off by a factor of 2.6, either way. The ground state's own program gives the stresses. Our own scripts fit the elastic constants to them, and apply the published formulas."}, "values": {"longitudinal_sound_speed_of_a_polycrystal_in_km/s": 9.48, "shear_sound_speed_of_a_polycrystal_in_km/s": 5.87, "Debye_mean_of_the_sound_speeds_in_km/s": 6.45, "highest_sound_speed_in_any_direction_in_km/s": 9.95, "lowest_sound_speed_in_any_direction_in_km/s": 5.13, "acoustic_impedance_of_a_polycrystal_in_MRayl": 33.0, "Debye_temperature_from_the_elastic_constants_in_K": 902, "least_lattice_thermal_conductivity_at_300_K_by_Cahill's_model_in_W/(m_K)": 1.69, "lattice_thermal_conductivity_at_300_K_by_Slack's_formula_in_W/(m_K)": 141.8}, "structure": {"cell": {"a": 4.254}, "sites": [["Mg", "4a", 0, 0, 0], ["O", "4b", 0.5, 0.5, 0.5]], "relaxed_in": "rVV10", "starting_structure": "a measured one from the Crystallography Open Database"}, "notes_on_the_results": {"notes": ["Sound, from the elastic constants by VASP's rVV10: in a polycrystal 9.48 km/s lengthwise and 5.87 in shear, from a bulk modulus of 153 GPa, a shear modulus of 120 GPa and a density of 3.48 g/cm³. Its acoustic impedance is 33.0 MRayl.", "The three waves' speeds in km/s are 8.89, 6.43 and 6.43 along a. Over all directions they range from 5.13 to 9.95.", "Debye temperature: 902 K, from a mean speed of 6.45 km/s, which is over the single crystal's directions and weights the slowest waves most.", "Cahill's model gives 1.69 W/(m K) at 300 K for the conductivity that its lattice would have as a glass, which is roughly the least that it could have.", "Slack's formula gives 140 W/(m K) at 300 K, for 2 atoms in the primitive cell and a Grüneisen parameter of 1.24, which is only guessed from Poisson's ratio, 0.19. No scattering of phonons was calculated."]}, "run_times": {"this_calculation": ["The learned potential PET-OMat, finite-difference Hessian to precondition DFT's relaxation, 2 runs (2 atoms): 1 s each on 4 vCPUs (AMD EPYC).", "VASP, rVV10 relaxation in a fixed cell for the elastic constants, 2 runs (2 atoms, 10×10×10 k-mesh, 1 step): 15 to 22 s each on 16 vCPUs.", "Together these used 10 vCPU-minutes."]}}